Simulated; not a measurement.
{"formula": "Ca3MgO4", "space_group": "Cmmm", "property": "point defect", "of": {"defect": "Mg vacancy"}, "method": {"name": "r²SCAN supercell at one k-point, searched from several starting structures in PBEsol, corrected for its size, and set against HSE06's band edges", "program": "VASP 6.6.1, with our DFT code for the band edges and the permittivity, and pydefect 0.10.1 for the correction", "known_error": "This sort of defect wasn't checked systematically, but donors' levels deeper than 0.1 eV were 0.4 eV from measured ones on average, and anion vacancies' 0.6 eV, and localised holes were up to 0.8 eV too deep; formation energies were 0.5 eV off for Schottky and Frenkel pairs, nearly all in halides, and a like calculation of neutral oxygen vacancies was 0.8 eV off."}, "notes": ["Charges from +2 to −2 were calculated, in a supercell of 72 atoms whose images lie 9.9 Å apart. There, at one mean-value k-point, away from Γ, VASP relaxed 29 defect structures with PBEsol, and then, with r²SCAN, the best at each charge that the defect held. A relaxation stops, often at its first step in the second functional, once it is predicted to gain under 4 meV more in the first or 8 meV in the second, and that gain is counted. One that runs out of steps may have up to 50 meV left. The size correction (after Kumagai and Oba) uses a static permittivity of 16.3 to 19.0 by axis.", "At a charge of 0 or above, the vacancy's holes can bond the anions around it in many ways. So further starting structures brought those anions together, or moved one towards the empty site. The most promising new structures, if any, were also relaxed in r²SCAN, and count where it finds them clearly lower. A still lower one isn't ruled out.", "The remaining notes are on the crystal's structure and ground state.", "The gap in r²SCAN is typically 20 to 30% too narrow, by our tests."], "caution": "Some of these results are doubtful; see the notes after them.", "values": {"host_band_gap_eV": 5.61, "stable_charges": null, "transition_levels": [{"charges": "0/-1", "above_valence_band_eV": null, "below_conduction_band_eV": null}, {"charges": "-1/-2", "above_valence_band_eV": 1.33, "below_conduction_band_eV": 4.28, "kind": "hole localised at the defect"}], "formation_energy_with_fermi_level_at_valence_band_top_eV": {"+2": 3.39, "+1": 3.43, "0": null, "-1": 3.96, "-2": 5.29}, "formation_energy_with_fermi_level_in_mid_gap_eV": -0.32, "growth_for_these_energies": {"favours_the_defect": "most", "chemical_potentials_from_elements_at_0_K_eV": {"Mg": -4.85}, "in_equilibrium_with": ["the phases into which the crystal would decompose, in its place", "O₂ gas at 1000 K and 1 bar", "solid MgO from the Materials Project"]}, "opposite_growth": {"chemical_potentials_from_elements_at_0_K_eV": {"Mg": 0.0}, "in_equilibrium_with": ["the phases into which the crystal would decompose, in its place", "elemental Mg"], "adds_to_formation_energy_eV": 4.85}, "unpaired_electrons": {"-1": 1, "-2": 0}, "capture_of_a_carrier": {"charge_before": -1, "captures": "electron", "zero_phonon_line_eV": 4.28, "relaxation_energy_eV": 1.06, "mean_phonon_energy_meV": 52, "huang_rhys_factor": 20.4, "classical_barrier_to_nonradiative_capture_eV": 2.43, "emission_peak_if_radiative_eV": 3.22, "emission_width_at_300_K_eV": 0.63}}, "structure": {"cell": {"a": 6.602, "b": 9.329, "c": 3.302}, "sites": [["Ca", "2a", 0, 0, 0], ["Ca", "4f", 0.25, 0.25, 0.5], ["Mg", "2b", 0.5, 0, 0], ["O", "4h", 0.2641, 0, 0.5], ["O", "4i", 0, 0.2577, 0]], "relaxed_in": "r²SCAN", "starting_structure": "a calculated one from the Alexandria database"}, "ground_state": {"method": "r²SCAN", "program": "our DFT code", "energy_above_hull_meV_per_atom": 85, "magnetic_order": "none"}, "notes_on_the_results": {"notes": ["Aligned by the mean electrostatic potential, HSE06's valence-band top lies 0.76 eV below r²SCAN's, and its conduction-band bottom 0.38 eV above r²SCAN's, whose gap is 4.47 eV with the supercell's settings. Unless it is said below, a deep level stays put while those edges move, so its depth changes by that edge's shift.", "The level (0/−1) isn't given: a further hole may well be held like the one before it, but this method can't show how deeply. At the level (−1/−2) the hole is localised on a single O (one with 4 Ca and 1 Mg neighbours). Its energy is taken from the orbital that it empties, in the distorted cell with that orbital filled, since r²SCAN would spread it out, and moves with the valence-band top from r²SCAN to HSE06.", "At a charge of −2, its 6 nearest O (at first 2.27 Å away) move about 0.25 Å outwards. At a charge of +1, with one unpaired electron and 63% of the atoms' spin on two O, one O atom nearby moves 1.8 Å, and then has 1 O at 1.41 Å. At a charge of +2, one O atom nearby moves 1.9 Å, into the empty site, and then has 2 O at 1.50 Å. At a charge of −1 the defect has the localised hole. 79% of its orbital is on one O. The O's 4 bonds to Ca, of 2.21 to 2.37 Å, lengthen by between 0.09 and 0.24 Å, and its bond to Mg, of 2.23 Å, hardly changes.", "At a charge of 0 it or the atoms near it can rearrange, but the best such structure that was found misses being stable by 0.71 eV where it comes nearest: its 6 nearest O (at first 2.27 Å away) move by up to 0.3 Å outwards and 0.4 Å inwards, and two O have formed a bond of 1.54 Å.", "These energies put the crystal 85 meV per atom above its competing phases of other formulas, so it is taken as level with them, which narrows the chemical potentials' range or fixes them.", "At a charge of −1 the defect can capture an electron from the conduction-band bottom, which frees 4.28 eV. The atoms then move, by 1.8 amu^½ Å in mass-weighted distance, and give 1.06 eV to phonons, so the emission peaks at 3.22 eV. Of that relaxation, 0.42 eV is the correction for the cell's size, mostly for the ions' polarisation beyond it. The motion and its forces are only those within the cell. By the forces that set off that motion, the phonons' mean energy is 52 meV, and so the Huang–Rhys factor is 20. That makes the band 0.56 eV wide at half its height in the cold, and 0.63 eV at 300 K. The two states' parabolas cross 2.4 eV up, which is the classical barrier to capture without light. Any error in HSE06's gap passes into these energies. Stiff modes rule the phonons' mean energy, so the Huang–Rhys factor is a lower bound. In our tests in GaN, this method's emission peaks were 0.15 to 0.9 eV too low.", "These further numbers aren't settled. By r²SCAN's own states, at +2, +1, 0, −1 and −2, without the trapped one, the metastable (0/−1) lies 0.61 eV above the valence-band top, and (+1/−2) lies 0.62 eV above the valence-band top. A carrier in a wide orbital is counted from its band edge there, and moves with it from r²SCAN to HSE06. The energy of so spread a hole depends on the cell. At its one k-point, the perfect crystal's highest filled level lies 0.10 eV below the valence-band top.", "With the Fermi level at the valence-band top, Ca on Mg's site and a distant vacancy of Ca together cost 1.9 eV less, so there this vacancy may turn into such a pair. By this method a hole also traps itself in the perfect crystal, by 0.32 eV, so no more than the rest of its depth binds it to the defect. Whether a charge more positive than 0 is stable isn't known, since that turns on an energy that this method can't give.", "These numbers aren't settled, and are only for information. The charges that came out stable are +2, +1, −1 and −2. With the Fermi level at the valence-band top, the formation energy came out at 3.91 eV or less at a charge of 0. A bound isn't a run's energy, but that of the next charge with a weakly bound carrier added. Counted from the valence-band top, the runs put the level (+2/+1) at 0.05 eV and the level (+1/−1) at 0.26 eV.", "O₂ is taken as no richer than at 1000 K and 1 bar, and all else is at 0 K. With the Fermi level less than 2.97 eV below the conduction-band bottom its energy is below zero, so it would form until it had pushed the Fermi level back. No growth is in equilibrium with so unstable a crystal. Its own atoms' chemical potentials are on average 0.08 eV higher than those that are used, and one element's may be many times that, which would shift the formation energies, but not the levels.", "Only the nearest neighbours are listed, so longer bonds may be left out. HSE06 often makes so wide a gap too narrow, by a few tenths of an eV or, in the widest, by over 2 eV, so levels may lie further from one edge or both than is given, and one just inside the true gap may be missed. The edges' error also passes into the formation energies of charged states, and of those with a shallow or localised carrier."]}, "run_times": {"this_property": ["Our DFT code, r²SCAN single point (8 atoms, 96 k-points): 4 s on 4 vCPUs (AMD EPYC).", "Our DFT code, HSE06 single point with band energies (8 atoms, 54 k-points, bands at 1 k-point): 13 s on 16 vCPUs (AMD EPYC).", "Our DFT code, r²SCAN single point with band energies (8 atoms, 225 k-points, bands at 4 k-points): 6 s on 4 vCPUs (AMD EPYC).", "Our DFT code, r²SCAN DFPT Γ-point phonons, permittivity and Born charges with their ground state (8 atoms, 96 k-points, further k-points of its own for the field's response): 14 s on 16 vCPUs (AMD EPYC).", "pydefect, finite-size charge corrections, 32 runs: 2 to 6 s each on 4 vCPUs (AMD EPYC), summing to 86 s.", "Its runs, timed or not, include those on the perfect crystal, and any on an element, but not those behind its hull of competing phases."]}}